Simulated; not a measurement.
{"formula": "Na4BaCu3F12", "space_group": "Im-3", "property": "relaxed structure and formation energy", "method": {"name": "r²SCAN", "program": "dft", "known_error": "On oxides and halides in our tests, it missed measured formation enthalpies by 0.07 eV per atom and volumes by 1% on average. Its competing phases and elements may have used any of our builds. Put on one zero, their energies agreed within 0.13 meV per atom in nine of ten, but about one magnetic run in fifty ended in another state."}, "notes": ["A learned potential took the relaxation's first steps, and DFT finished it. No distortion of lower symmetry was looked for, except any that an order of spins or orbitals brings, so the crystal may be unstable against one.", "The hull is built from a list of measured and predicted phases of these elements, in the same method. Most of those were relaxed by a learned potential and then loosely by DFT, which in a few left the potential's cell as it was.", "In our tests the cohesive energies of 22 transition metals missed by 0.4 eV per atom on average, and a compound carries its elements' errors in proportion.", "The formation energy is relative to bcc Na, bcc Ba, fcc Cu and F₂ molecules.", "r²SCAN can choose the wrong magnetic order, or give one to a crystal that really has none."], "caution": "Some of these results are doubtful; see the notes after them.", "values": {"formation_energy_eV_per_atom": -2.646, "energy_above_hull_meV_per_atom": 25, "cohesive_energy_eV_per_atom": 4.07, "band_gap_eV": 2.58, "gap_is_direct": false, "least_direct_gap_eV": 2.61, "density_g_per_cm3": 4.17, "volume_Å3_per_atom": 12.89, "magnetic_order": "ferromagnetic", "kind_of_order_is_decided_in_this_method": false, "net_moment_μB_per_formula_unit": 3.0, "dimensions_of_bonding": 3, "is_polar": false, "nearest_neighbours_Å": {"Cu–F": 1.9, "Na–F": 2.22, "Ba–F": 2.89}, "neighbours": {"Na": "6 F at 2.22 Å [NaF₆ octahedron]", "Ba": "12 F at 2.89 Å [distorted BaF₁₂ icosahedron]", "Cu": "4 F at 1.90 Å [CuF₄ square, angles 84 to 96°]", "F": "1 Cu at 1.90 Å, 2 Na at 2.22 Å and 1 Ba at 2.89 Å"}, "shortest_distances_of_other_pairs_Å": {"Na–Ba": 3.47, "Na–Cu": 3.47}, "lowest_mixture_of_other_formulas": [{"formula": "Na2CuF4", "space_group": "P2_1/c", "share_of_atoms": 0.525, "formation_energy_eV_per_atom": -2.513, "structure_is_from": "the Materials Project"}, {"formula": "NaCuF3", "space_group": "P-1", "share_of_atoms": 0.25, "formation_energy_eV_per_atom": -2.317, "structure_is_from": "the Materials Project"}, {"formula": "Ba2CuF6", "space_group": "Cmce", "share_of_atoms": 0.225, "formation_energy_eV_per_atom": -3.434, "structure_is_from": "the Materials Project"}], "energy_above_that_mixture_meV_per_atom": 25}, "structure": {"cell": {"a": 8.019}, "sites": [["Na", "8c", 0.25, 0.25, 0.25], ["Ba", "2a", 0, 0, 0], ["Cu", "6b", 0, 0.5, 0.5], ["F", "24g", 0, 0.1576, 0.3237]], "relaxed_in": "r²SCAN", "before_relaxation": {"source": "a calculated one from the Alexandria database", "space_group": "Im-3", "cell": {"a": 8.172}, "sites": [["Na", "8c", 0.25, 0.25, 0.25], ["Ba", "2a", 0, 0, 0], ["Cu", "6b", 0, 0.5, 0.5], ["F", "24g", 0, 0.1558, 0.3232]]}}, "notes_on_the_results": {"notes": ["The lowest orders that were compared lie within 1 meV per magnetic atom of each other, so in this method the crystal would order only below about 10 K, if at all, unless other pairs of spins couple more strongly.", "Through its 6 F, Na shares faces with 2 Ba, and corners with 6 Na (Na–F–Na 129°) and 6 Cu. Through its 12 F, Ba shares faces with 8 Na, and edges with 6 Cu. Through its 4 F, Cu shares edges with 2 Ba, and corners with 8 Na.", "Another structure of this formula, one from the Materials Project in space group Ia-3, lies 23 meV per atom below the crystal. That structure has a formation energy of −2.669 eV per atom and 13.0 Å³ per atom, and is listed with 160 atoms in its primitive cell. On its own mesh of k-points, that structure's gap is 1.5 eV in r²SCAN (a full calculation may find another magnetic order, and a gap that differs by about 1 eV).", "The magnetic order is undecided, since the lowest states are too close to rank with confidence.", "The band gap runs from the top of the valence bands at N in the majority spin to the bottom of the conduction bands at N in the other. The least direct gap within one spin lies at Γ.", "Without a U, the gap in r²SCAN of a compound with moments on an open d shell can be several times too narrow."]}, "run_times": {"relaxation_and_ground_state": ["The learned potential PET-MAD, first guess at the structure, which DFT may not use (20 atoms): 21 s on 4 vCPUs (Intel Xeon).", "r²SCAN single point, 7 runs: from 5 s (20 atoms, 3×3×3 k-mesh, light settings) to 34 s (40 atoms, 16 k-points, spin-polarised, light settings) on 4 vCPUs (Intel Xeon), summing to 1.8 min.", "r²SCAN single point, 3 runs (spin-polarised): from 12 s to 22 s (both of those: 20 atoms, 6×6×6 k-mesh) on 16 vCPUs (Intel Xeon), summing to 55 s.", "r²SCAN relaxation (20 atoms, 32 k-points, spin-polarised, 6 steps): 8 s on 16 vCPUs (Intel Xeon).", "r²SCAN single point with band energies, 2 runs (20 atoms, 6×6×6 k-mesh, spin-polarised): 17 s (bands at 43 k-points) and 20 s (bands at 24 k-points) on 16 vCPUs (Intel Xeon).", "Together these used 35 vCPU-minutes."]}}